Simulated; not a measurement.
{"formula": "Al2(SO4)(OH)3Cl·6H2O", "space_group": "C2/c", "property": "band gap", "method": {"name": "HSE06, without phonons or spin–orbit coupling, but for the values that name the coupling", "program": "dft"}, "values": {"band_gap_eV": 7.35, "gap_type": "direct", "valence_top_at": "Γ", "conduction_bottom_at": "Γ", "least_direct_gap_eV": 7.35, "band_gap_with_spin_orbit_eV": 7.35}, "structure": {"cell": {"a": 11.848, "b": 15.985, "c": 7.348, "beta": 125.54}, "sites": [["Al", "8f", 0.1809, 0.1712, 0.3979], ["H", "4e", 0, 0.0706, 0.25], ["H", "8f", 0.0716, 0.2987, 0.4485], ["H", "8f", 0.109, 0.1534, 0.0022], ["H", "8f", 0.1149, 0.2505, 0.0426], ["H", "8f", 0.1485, 0.1034, 0.6905], ["H", "8f", 0.1912, 0.3709, 0.1854], ["H", "8f", 0.2045, 0.435, 0.7093], ["H", "8f", 0.2055, 0.4726, 0.5112], ["S", "4e", 0, 0.6021, 0.25], ["Cl", "4e", 0, 0.9315, 0.25], ["O", "4e", 0, 0.1316, 0.25], ["O", "8f", 0.0349, 0.3449, 0.9424], ["O", "8f", 0.1208, 0.4507, 0.8172], ["O", "8f", 0.1426, 0.28, 0.432], ["O", "8f", 0.1573, 0.1971, 0.1182], ["O", "8f", 0.218, 0.1239, 0.6693], ["O", "8f", 0.252, 0.4318, 0.6342]], "relaxed_in": "r²SCAN+rVV10", "starting_structure": "a calculated one from the Materials Project"}, "ground_state": {"method": "r²SCAN+rVV10", "program": "dft", "energy_above_hull_meV_per_atom": 0, "band_gap_eV": 6.19, "magnetic_order": "none"}, "notes_on_the_results": {"notes": ["Spin–orbit coupling doesn't change the gap in r²SCAN on this structure, and so is taken not to change HSE06's."], "on_the_method": {"known_error": "In our tests on 19 crystals other than halides to which it gave over 6 eV, HSE06 missed the measured gap, mostly an edge of absorption, by 0.65 eV on average, and was usually too narrow."}}, "run_times": {"this_property": ["HSE06 single point with band energies (64 atoms, 12 k-points, bands at 3 k-points): 43 s on 16 vCPUs (AMD EPYC).", "r²SCAN single point, 2 runs (64 atoms): 10 s (3×3×3 k-mesh) and 28 s (75 k-points) on 16 vCPUs (AMD EPYC).", "r²SCAN single point with band energies, 2 runs (64 atoms, 3×3×3 k-mesh): 10 s (bands at 5 k-points) and 21 s (bands at 34 k-points) on 16 vCPUs (AMD EPYC).", "r²SCAN+SOC single point with band energies (64 atoms, 3×3×3 k-mesh, with a search for the band edges over many further k-points): 38 s on 16 vCPUs (AMD EPYC).", "Together these used 40 vCPU-minutes.", "Of these, the runs added for a study of the band edges with spin–orbit coupling (methods run: r²SCAN, r²SCAN+SOC) used 29 vCPU-minutes.", "A calculation may also rest on runs that weren't added for it."]}}